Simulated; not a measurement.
{"formula": "KTl2ReBr8", "space_group": "P2/m", "property": "magnetic ground state among collinear orders", "method": {"name": "r²SCAN+rVV10", "program": "dft", "known_error": "On oxides and halides that come out as metals without a U in our tests, it told rightly whether a magnet has a net moment or is an antiferromagnet in 25 of 44, and gave moments to 32 of 38 that have no magnetic order. Its competing phases and elements may have used any of our builds. Put on one zero, their energies agreed within 0.13 meV per atom in nine of ten, but about one magnetic run in fifty ended in another state."}, "notes": ["The moments are spins alone, and a site's is that within a sphere whose radius is about 0.4 of its atom's shortest bond. That holds only a third to three quarters of a 4d or 5d ion's spin.", "A label such as Br1 counts that element's sites, in the structure's order.", "The values with spin–orbit coupling rest on a further run, with no atom moved and the spins started along c. All the others leave it out.", "The polarisation is averaged over about 0.1 eV.", "Without a U, r²SCAN+rVV10 can turn an insulating oxide or halide with moments into a metal.", "The magnetic orders were compared without spin–orbit coupling, which is strong on Re, and can change which is lowest.", "r²SCAN+rVV10 can give a metal moments that are too large, or that the real one lacks, and can choose the wrong order."], "caution": "Some of these results are doubtful; see the notes after them.", "structure": {"cell": {"a": 6.189, "b": 9.207, "c": 7.522, "beta": 112.7}, "sites": [["K", "1a", 0, 0, 0], ["Tl", "2k", 0, 0.2424, 0.5], ["Re", "1b", 0, 0.5, 0], ["Br", "2m", 0.3097, 0, 0.7248], ["Br", "2n", 0.2393, 0.5, 0.8022], ["Br", "4o", 0.2587, 0.3076, 0.2151]], "relaxed_in": "r²SCAN+rVV10", "starting_structure": "a calculated one from the Alexandria database"}, "values": {"magnetic_order": "ferromagnetic", "kind_of_order_is_decided_in_this_method": true, "net_moment_μB_per_formula_unit": 2.0, "magnetisation_T": 0.059, "site_moments_μB": {"Tl": -0.05, "Re": 1.6, "Br1": -0.08}, "spin_polarisation_at_fermi_level_percent": 98, "whole_band_gap_of_the_insulating_spin_eV": 0.86, "with_spin_orbit": {"sizes_of_spin_moments_μB": {"Re": 1.53}, "net_spin_moment_μB_per_formula_unit": 1.95}, "without_it_on_the_same_k_points": {"sizes_of_spin_moments_μB": {"Re": 1.6}, "net_spin_moment_μB_per_formula_unit": 2.0}, "list_of_orders": [{"order": "parallel spins", "energy_meV_per_magnetic_atom": 0}, {"order": "spins opposed in half of the Re–Re pairs at 6.19 Å, none at 7.52 Å and none at 9.21 Å", "energy_meV_per_magnetic_atom": 13.8}, {"order": "spins opposed in none of the Re–Re pairs at 6.19 Å, none at 7.52 Å and all at 9.21 Å", "energy_meV_per_magnetic_atom": 18.1}, {"order": "spins opposed in all of the Re–Re pairs at 6.19 Å, none at 7.52 Å and none at 9.21 Å", "energy_meV_per_magnetic_atom": 29}]}, "ground_state": {"method": "r²SCAN+rVV10", "program": "dft", "energy_above_hull_meV_per_atom": 89}, "notes_on_the_results": {"notes": ["By their coarse meshes of k-points, the list's energies can be several meV off.", "The crystal's strongest bonds, judged by their lengths, formed layers before its relaxation, and now form a three-dimensional network.", "This is the lowest state found from 14 collinear starts. The list's distances and energies, per Re, are from rougher runs with fewer k-points, on the structure relaxed from parallel spins. With the two compared states relaxed and with the full k-points, the best other state of short period (spins opposed in none of the pairs at 6.19 Å, none at 7.52 Å and all at 9.21 Å) lies 18.6 meV per Re higher. An order that turns over less often, as with two layers up and two down, or unevenly, as with one spin in four, lies closer to parallel spins, at +13.9 meV per Re with the full k-points, but isn't counted as the best other state. The list leaves out further states, from +30 up.", "The ground state's Fermi level lies about 0.4 eV below a gap of about 0.3 eV, with 1 hole between them for every 12 atoms. It is a half-metal, with its gap in the minority spin."]}}